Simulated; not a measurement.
{"guest": "Hf", "face": "PtSi(011)", "about": "Hf in place of Si, from the face inwards. That bears on whether it gathers at the face of a growing film of PtSi, or is buried in it. The face was cut from the crystal with a = 5.66, b = 3.63, c = 5.97 Å, with Si outermost.", "method": "Plane-wave PAW DFT in VASP 6.6.1, with its usual datasets at 450 eV. rev-vdW-DF2 made the structures, from the proposals of the learned potential PET-MAD. RPBE, BEEF-vdW and r²SCAN+rVV10 are single points on those, with all lengths scaled to each one's own lattice. The face is an ideal one, in a small cell with no other defect, and energies are electronic unless they say otherwise. The slab is Pt32Si32, 11.3 Å thick with its lowest 20 atoms held, in a cell of 0.79 nm² by 24.9 Å. Its k-mesh is 3×3 for structures and 4×4 shifted for energies, which are extrapolated from a Gaussian smearing of 0.2 eV, and have a dipole correction. The slab's runs have no spin, and each state was tested for a magnet from one start in rev-vdW-DF2. As the clean slab relaxed, an atom moved by 0.34 Å from the ideal cut. Against rev-vdW-DF2's, lengths are +0.7% in RPBE, +0.5% in BEEF-vdW, -0.5% in r²SCAN+rVV10. The guest is counted from solid Hf, and the atom that it replaces from solid Si, which needn't be in equilibrium with this compound.", "search": "One Si atom was replaced in each of 4 of its planes. At each site, PET-MAD relaxed 32 starts up to 1.5 Å off the site, and DFT the lowest one or two that stayed within 2.4 Å of it and left the other atoms on theirs. Any structure in which whole planes of the film had slid was set aside, even if lower, since these values are for the unfaulted film. The guest may be lower between the atoms, on top of the face, or where a neighbour has filled the site, none of which is sought here, and nor is any barrier.", "known_errors": ["Our check against measurements, mostly quoted ones, had only lone atoms in pure metals, with no halogen and only two on a lattice site. It added the interstitials' zero-point energies. For the deepest H's energy against the enthalpy of solution in the bulk, in 14 cases (H), rev-vdW-DF2 was off by a mean 0.11 eV (24% of their mean size), and by 21% in the changes between them, which met our mark. The first figure is 42% in RPBE, 52% in BEEF-vdW and 23% in r²SCAN+rVV10. For the face's state against the deepest, beside the enthalpy of segregation, in 15 cases (C, S, Si and H), rev-vdW-DF2 was off by a mean 0.29 eV (23% of their mean size), and by 56% in the changes between them, which missed our mark. The first figure is 25% in RPBE, 25% in BEEF-vdW and 30% in r²SCAN+rVV10. Those on a lattice site were off by 0.70 eV (50%) and 0.75 eV (79%), against measurements that we had marked beforehand as weak.", "In random samples, the differences between a case's states and tops moved by a mean 0.01 eV (1% of their mean size) and at most 0.10 eV, in 174 cases, with two more k-points each way in rev-vdW-DF2. Lone atoms' formation energies then moved by a mean 0.01 eV (1% of their mean size) and at most 0.14 eV, in 171 cases. The Bader charges' grid wasn't tested.", "Our DFT code, a second code with its own datasets, differed on the energies between states and tops by a mean 0.02 eV (1% of their mean size) and at most 0.14 eV, in 122 cases, and in r²SCAN+rVV10 by a mean 0.02 eV (1% of their mean size) and at most 0.15 eV, in 122 cases. It didn't repeat the formation energies.", "On lattice sites, a larger slab moved those differences in rev-vdW-DF2 by a mean 0.11 eV (13% of their mean size) and at most 0.53 eV, in 18 cases, and the formation energies by a mean 0.09 eV (5% of their mean size) and at most 0.59 eV, in 20 cases.", "Between the atoms, a larger slab moved those differences in rev-vdW-DF2 by a mean 0.08 eV (4% of their mean size) and at most 0.37 eV, in 9 cases, and the formation energies by a mean 0.05 eV (4% of their mean size) and at most 0.20 eV, in 9 cases.", "With three times the starts, on the same potential, 1 of 119 states and 1 of 15 tops were new or over 0.05 eV lower."], "sites": [{"site_under_the_outermost_atoms_Å": 0.0, "the_guest_lies": "in the site", "formation_energy_eV": {"rev-vdW-DF2": 0.31, "RPBE": 0.37, "BEEF-vdW": 0.39, "r²SCAN+rVV10": 0.25, "range": "0.14 eV, 42% of their mean size", "signs": "agree"}, "energy_over_that_at_5.1_Å_eV": {"rev-vdW-DF2": 0.14, "RPBE": 0.2, "BEEF-vdW": 0.17, "r²SCAN+rVV10": 0.12, "range": "0.08 eV, 51% of their mean size", "signs": "agree"}, "in_rev-vdW-DF2": {"move_off_the_site_Å": 0.28, "height_over_the_clean_face's_outermost_atoms_Å": 0.27, "nearest_neighbours_Å": {"Pt": [2.63, 2.63, 2.66, 2.69], "Si": [2.93]}, "bader_charge_e": 1.48, "largest_move_of_a_film_atom_Å": 0.06, "it_and_its_neighbours_Å": "Hf 0.00 0.00 0.27; Pt -1.05 2.05 -1.00; Pt 2.14 -0.59 -1.14; Pt -0.10 -2.36 -0.98; Pt -2.23 -0.52 -1.15; Si 1.23 1.55 -1.89"}}, {"site_under_the_outermost_atoms_Å": 1.9, "the_guest_lies": "in the site", "formation_energy_eV": {"rev-vdW-DF2": 0.26, "RPBE": 0.24, "BEEF-vdW": 0.27, "r²SCAN+rVV10": 0.19, "range": "0.08 eV, 33% of their mean size", "signs": "agree"}, "energy_over_that_at_5.1_Å_eV": {"rev-vdW-DF2": 0.08, "RPBE": 0.07, "BEEF-vdW": 0.05, "r²SCAN+rVV10": 0.06, "range": "0.03 eV, of values near zero", "signs": "agree"}, "in_rev-vdW-DF2": {"move_off_the_site_Å": 0.47, "height_over_the_clean_face's_outermost_atoms_Å": -1.97, "nearest_neighbours_Å": {"Pt": [2.61, 2.65, 2.66, 2.7, 2.77, 2.85], "Si": [2.89, 3.11, 3.12]}, "bader_charge_e": 1.71, "largest_move_of_a_film_atom_Å": 0.89, "it_and_its_neighbours_Å": "Hf 0.00 0.00 -1.97; Pt 0.79 -1.84 -0.29; Pt 2.14 0.92 -0.70; Pt -0.76 -0.63 -4.44; Pt -2.39 0.79 -0.97; Pt -0.11 2.63 -1.12; Pt 0.63 1.97 -3.92; Si -1.55 -1.25 0.12; Si -2.90 -0.17 -3.09; Si 2.84 -1.27 -1.67"}}, {"site_under_the_outermost_atoms_Å": 3.1, "the_guest_lies": "in the site", "formation_energy_eV": {"rev-vdW-DF2": -0.27, "RPBE": -0.3, "BEEF-vdW": -0.28, "r²SCAN+rVV10": -0.36, "range": "0.09 eV, 30% of their mean size", "signs": "agree"}, "energy_over_that_at_5.1_Å_eV": {"rev-vdW-DF2": -0.45, "RPBE": -0.46, "BEEF-vdW": -0.49, "r²SCAN+rVV10": -0.49, "range": "0.04 eV, 8% of their mean size", "signs": "agree"}, "in_rev-vdW-DF2": {"move_off_the_site_Å": 0.43, "height_over_the_clean_face's_outermost_atoms_Å": -2.69, "nearest_neighbours_Å": {"Pt": [2.55, 2.65, 2.66, 2.72, 2.75, 2.77], "Si": [3.04, 3.06]}, "bader_charge_e": 1.77, "largest_move_of_a_film_atom_Å": 0.6, "it_and_its_neighbours_Å": "Hf 0.00 0.00 -2.69; Pt -0.80 -0.95 -0.47; Pt 1.68 0.97 -0.88; Pt -2.15 0.46 -4.18; Pt 0.25 2.27 -4.16; Pt 1.06 -2.15 -4.04; Pt 2.45 0.39 -3.93; Si 0.30 -2.86 -1.72; Si -1.10 -1.62 -5.05"}}, {"site_under_the_outermost_atoms_Å": 5.1, "the_guest_lies": "in the site", "formation_energy_eV": {"rev-vdW-DF2": 0.17, "RPBE": 0.16, "BEEF-vdW": 0.21, "r²SCAN+rVV10": 0.13, "range": "0.08 eV, 48% of their mean size", "signs": "agree"}, "in_rev-vdW-DF2": {"move_off_the_site_Å": 0.41, "height_over_the_clean_face's_outermost_atoms_Å": -5.09, "nearest_neighbours_Å": {"Pt": [2.58, 2.58, 2.67, 2.71, 2.72, 2.83], "Si": [2.94, 3.06]}, "bader_charge_e": 1.73, "largest_move_of_a_film_atom_Å": 0.64, "it_and_its_neighbours_Å": "Hf 0.00 0.00 -5.09; Pt 0.43 0.85 -7.48; Pt 2.01 -0.62 -3.60; Pt -1.19 2.08 -3.91; Pt -0.35 -2.38 -3.84; Pt -2.51 -0.44 -4.14; Pt -1.83 -1.04 -6.98; Si 1.04 1.64 -2.88; Si -0.47 2.84 -6.13"}}], "run_times": ["rev-vdW-DF2 single points on a crystal at several volumes in VASP, 3 runs (2 to 8 atoms): 280 to 790 s each on 16 vCPUs (AMD EPYC, Intel Xeon).", "RPBE single points on a crystal at several volumes in VASP, 3 runs (2 to 8 atoms): 23 to 208 s each on 16 vCPUs (AMD EPYC).", "BEEF-vdW single points on a crystal at several volumes in VASP, 3 runs (2 to 8 atoms): 395 to 862 s each on 16 vCPUs (AMD EPYC).", "r²SCAN+rVV10 single points on a crystal at several volumes in VASP, 3 runs (2 to 8 atoms): 334 to 845 s each on 16 vCPUs (AMD EPYC, Intel Xeon).", "a search with the learned potential PET-MAD, 5 runs (64 atoms): 59 to 98 s each on 16 vCPUs (AMD EPYC).", "rev-vdW-DF2 relaxation of a slab in VASP, with the learned potential PET-MAD choosing the steps, 7 runs (64 atoms): 716 to 1,617 s each on 16 vCPUs (AMD EPYC, Intel Xeon).", "rev-vdW-DF2 single point on a slab in VASP, with Bader's charges by critic2, 5 runs (64 atoms): 338 to 853 s each on 16 vCPUs (AMD EPYC).", "RPBE, BEEF-vdW and r²SCAN+rVV10 single points on a slab in VASP, 5 runs (64 atoms): 1,675 to 3,748 s each on 16 vCPUs (AMD EPYC, Intel Xeon).", "rev-vdW-DF2 test for spin in VASP, 5 runs (64 atoms): 1,245 to 4,320 s each on 16 vCPUs (AMD EPYC)."]}